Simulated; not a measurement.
{"step": "N2H4* + I* → NH2NH* + HI*", "covered_by": "I*, 6 in the cell, or 5.3 a nm²", "face": "Mo(110)", "about": "Part of a network of reactions for the thermal atomic layer deposition of Mo on itself. The slab was cut from the crystal at rev-vdW-DF2's lattice (a = 3.149 Å), and is 6.7 Å thick, with its lowest 50% of atoms held. In rev-vdW-DF2's tests of this slab with Cl, CO and an adatom, a finer k-mesh than the energies' moved an energy of adsorption by up to 0.03 eV (1.5%), a wider cell (where the site was the same) by 0.02 eV (0.8%), and more held layers by 0.02 eV (0.9%), where the percentages are of those energies' mean size. ", "method": "Plane-wave PAW DFT in our DFT code. rev-vdW-DF2 made the structures and vibrations, from starts that learned potentials proposed, and r²SCAN+rVV10, optB88-vdW and RPBE are single points on those structures. optB88-vdW is close kin to rev-vdW-DF2, so their agreement shows little. RPBE has no dispersion, so it binds large fragments too weakly, to the slab and to each other. A star marks what is adsorbed. Energies are electronic, with no zero-point energy unless they say so. PET-MAD ran with D3 dispersion. The slab is Mo64, with its lowest 32 atoms held, in a cell of 1.12 nm² by 25 Å, with a dipole correction. Its k-mesh is 2×2 shifted for structures and 3×3 for energies, which are extrapolated from a Gaussian smearing of 0.2 eV. Each energy had a search for lower electronic states. rev-vdW-DF2's also tested for a magnet, and the other methods have spin only where it found one. In a bond or a structure the slab's atoms are marked (s) and the layer's (l), and z is from the slab's highest atom under the layer alone. Atoms count as bonded within 1.22 times the sum of their covalent radii plus 0.1 Å, and hollows of different stacking aren't told apart. Wavenumbers are with the slab held still, so by the reduced mass the stretch of a bond to one of its atoms is too low, by up to about half where that atom is much the lighter. The layer is held still too, so the stretch of a heavy atom's bond to one of its light atoms can be several times too low. The layer's copies are spectators, and whatever the equation names is added to them. Every structure has that same count, which stay whole on the slab but are arranged anew, and its energy is taken against the layer alone, as its own search arranged it, which needn't be the lowest way. What is added can squeeze the spectators into the rest of a small cell, which can cost more than on a wide face at this coverage. Only a metal atom that is added, bare or in a complex, may bond to spectators, and not if one of its ligands is their like. Any other bond to one counts as another species, and so as another step. Whether such a layer would form, or last at a process's temperature, isn't tested here. Each reactant and product is at its lowest found, in a cell of its own with the whole layer.", "the_layer_alone_in_rev-vdW-DF2": {"copies_by_their_bonds": {"I to 3 Mo": 6}}, "search": "The learned potential PET-MAD began 18 scans and 40 guesses with the bonds half made, tried tops in 80 further arrangements of the spectators, and refined the lowest. DFT tried 2 of its lowest paths, and a lower one may exist. Moves between sites, of the spectators too, are taken to be faster than the step.", "known_errors": ["Against 15 barriers of small molecules on Ru, Rh, Ir and NiAl, derived from measurements (three are those of functionals that match molecular beams, one of them RPBE), the mean absolute error was 0.41 eV (46% of the mean size) in rev-vdW-DF2, 0.50 (55%) in r²SCAN+rVV10, 0.35 (39%) in optB88-vdW and 0.16 (18%) in RPBE. On average rev-vdW-DF2 put the 7 from the gas 0.56 eV (77%) too low, the 5 splittings on the surface 0.29 eV (31%) too low and the 3 recombinations 0.28 eV (22%) too high. In rev-vdW-DF2, 29 differences between them of over 0.2 eV (0.87 on average) were 58% off, and 86% had the right sign. So rev-vdW-DF2 missed our pass mark (0.2 eV and 25%, with differences under 50% off and 85% right in sign). RPBE met it. Trends between faces are barely tested. No measured case had a halogen, a precursor or a large ligand, or was on Mo or a silicide.", "That check is of clean faces. Among spectators only two values were checked, water's binding among O on Ru and CO's barrier to burning among O on Rh (with 0.44 of a layer, against the measured 0.5), and the mean absolute error was 0.18 eV (20% of the mean size) in rev-vdW-DF2, 0.33 (37%) in r²SCAN+rVV10, 0.18 (21%) in optB88-vdW and 0.27 (30%) in RPBE. These are too few for a pass.", "A lower arrangement may exist. A fragment that is no step's reactant has seldom had such a start.", "Of 161 random states and tops on covered faces, a search twice as long from another seed found one lower by over 0.1 eV for 29 (18%), by 1.12 eV at most, and only a higher one for 25. It found one for 1 of the 2 that had none.", "In 14 random cases with no spin in the narrower cells, VASP's r²SCAN+rVV10 gave the saddles' heights over their two ends within 0.008 eV of this program's on average (1.0% of their mean size), and 0.04 eV at worst."], "outcome": "The top is a saddle that was converged on DFT's forces, with a negative curvature along its mode. DFT relaxations from its two sides gave the structures before and after it. Those could stop at 0.05 eV/Å, so either may be a shelf and no true minimum.", "top_above_the_reactants_eV": {"covered": {"rev-vdW-DF2": 1.73, "r²SCAN+rVV10": 1.9, "optB88-vdW": 1.68, "RPBE": 1.3, "range": "0.60 eV, 36% of their mean size (0.22 eV without RPBE)"}, "clean": {"r²SCAN+rVV10": 2.23, "optB88-vdW": 2.02, "RPBE": 2.09}}, "top_above_the_products_eV": {"covered": {"rev-vdW-DF2": 0.94, "r²SCAN+rVV10": 1.01, "optB88-vdW": 0.88, "RPBE": 0.53, "range": "0.48 eV, 57% of their mean size (0.13 eV without RPBE)"}, "clean": {"r²SCAN+rVV10": 0.91, "optB88-vdW": 0.83}}, "reaction_energy_eV": {"covered": {"rev-vdW-DF2": 0.79, "r²SCAN+rVV10": 0.89, "optB88-vdW": 0.8, "RPBE": 0.76, "range": "0.13 eV, 16% of their mean size (0.10 eV without RPBE)", "signs": "agree"}, "clean": {"rev-vdW-DF2": 1.19, "r²SCAN+rVV10": 1.33, "optB88-vdW": 1.19, "RPBE": 1.25}}, "rise_of_the_top_from_the_clean_face_eV": {"r²SCAN+rVV10": 1.05, "optB88-vdW": 0.97, "RPBE": 1.03, "signs": "agree"}, "rates": {"about": "By transition-state theory, at kT/h over the highest in free energy of the top and the two sides, with no tunnelling, diffusion or count of equivalent paths. Where two fragments meet, a constant is per site, and is to be multiplied by both coverages. The adsorbate's atoms vibrate harmonically on a rigid slab, with imaginary modes and those under 50 cm⁻¹ raised to that, which understates the entropy of what is loosely bound. They leave out the layer's own vibrations and the entropy of its arrangements.", "°C": [200, 300, 400], "forward": {"rev-vdW-DF2_zero_point_change_to_the_top_eV": -0.19, "rev-vdW-DF2_prefactor_over_the_top_at_300_°C_per_s": "1.7e+13", "log10_rate_constant_per_s": {"rev-vdW-DF2": [-3.3, -0.3, 1.7], "r²SCAN+rVV10": [-5.0, -1.8, 0.5], "optB88-vdW": [-2.7, 0.1, 2.1], "RPBE": [1.3, 3.5, 5.0], "range": [6.3, 5.3, 4.5], "range_without_RPBE": [2.3, 1.9, 1.6]}}, "backward": {"rev-vdW-DF2_zero_point_change_to_the_top_eV": -0.01, "rev-vdW-DF2_prefactor_over_the_top_at_300_°C_per_s": "1.1e+13", "log10_rate_constant_per_s": {"rev-vdW-DF2": [3.2, 4.9, 6.2], "r²SCAN+rVV10": [2.4, 4.3, 5.6], "optB88-vdW": [3.8, 5.4, 6.6], "RPBE": [7.5, 8.5, 9.2], "range": [5.1, 4.2, 3.6], "range_without_RPBE": [1.4, 1.1, 1.0]}}}, "in_rev-vdW-DF2": {"apart": {"N2H4*": "N to 1 Mo (×2)", "I*": "I to 3 Mo", "HI*": "I to 1 Mo", "NH2NH*": "N to 2 Mo; N to 1 Mo"}, "along_the_path": {"before": {"eV_against_the_top_on_the_structures_mesh": -0.83, "parting_N1–H3_Å": 1.06, "forming_H3–I7_Å": 2.37, "bonded": "N to 1 Mo (×2)"}, "top": {"eV_against_the_top_on_the_structures_mesh": 0.0, "parting_N1–H3_Å": 1.94, "forming_H3–I7_Å": 1.68, "bonded": "N to 1 Mo (×2)"}, "after": {"eV_against_the_top_on_the_structures_mesh": -0.49, "parting_N1–H3_Å": 3.62, "forming_H3–I7_Å": 1.65, "bonded": "N to 2 Mo; N to 1 Mo"}}, "at_the_top": {"bonds_to_the_slab_Å": {"N1–Mo(s)": [2.12], "N4–Mo(s)": [2.23]}, "own_bonds_Å": {"N1–H2": 1.03, "N1–N4": 1.44, "N4–H5": 1.03, "N4–H6": 1.03, "H3–I7": 1.68}, "bader_charge_e": -0.52, "bader_charges_e": {"N1": -0.81, "H2": 0.36, "H3": 0.02, "N4": -0.75, "H5": 0.37, "H6": 0.37, "I7": -0.09}, "work_function_eV": {"the_layer_alone": 4.17, "with_it": 4.27}, "wavenumbers_cm-1": "249i 14 29 46 189 214 301 404 463 546 623 661 937 1084 1174 1323 1542 1696 3213 3282 3315", "to_the_nearest_spectators_Å": ["H5–I(l) 2.79", "H2–I(l) 2.82", "H6–I(l) 3.45"], "structure_Å": "N1 0.00 0.00 1.87; H2 -0.26 -0.79 2.47; H3 -0.48 0.85 3.54; N4 1.38 0.36 2.06; H5 1.91 -0.40 2.51; H6 1.45 1.20 2.67; I7 -0.14 1.39 5.10; Mo(s) -0.82 0.64 0.02; Mo(s) 1.93 0.66 -0.08; I(l) 4.58 -1.22 2.34; I(l) 1.17 -3.23 2.37; I(l) 4.56 2.65 2.39"}}, "doubts": ["Some of these results are doubtful; see the notes after them."], "notes_on_the_results": {"doubts": ["In rev-vdW-DF2 1 of 5 starts of HI* on the clean face didn't stay as they were. The lowest of those became H* + I*, 2.49 eV below the given state, which may be short-lived."]}, "run_times": ["a search for a fragment's layers with the learned potential PET-MAD (74 atoms): 528 s on 16 vCPUs (AMD EPYC).", "anneals by molecular dynamics, and relaxations with a learned potential, and not DFT (70 atoms): 91 s on one shared H100.", "relaxations with a learned potential, and not DFT (70 atoms): 1 s on one shared H100.", "rev-vdW-DF2 relaxation of a slab in our DFT code, 4 runs (70 atoms): 46 to 75 s each on 16 vCPUs (AMD EPYC).", "rev-vdW-DF2 single point on a slab in our DFT code, with a search for lower electronic states, 4 runs (70 to 77 atoms): 30 to 790 s each on 16 vCPUs (AMD EPYC, Intel Xeon).", "a search for a fragment's poses with the learned potential PET-MAD (70 atoms): 176 s on 16 vCPUs (AMD EPYC).", "a search for a step's saddles with the learned potential PET-MAD, 2 runs (71 to 77 atoms): 1,102 to 2,485 s each on 16 vCPUs (AMD EPYC).", "a search for a fragment's poses among spectators with the learned potential PET-MAD (76 atoms): 253 s on 16 vCPUs (Intel Xeon).", "rev-vdW-DF2 search for a saddle and its ends in our DFT code, with the learned potential PET-MAD choosing the steps (77 atoms): 1,053 s on 16 vCPUs (AMD EPYC).", "r²SCAN+rVV10 single point on a slab in our DFT code, with a search for lower electronic states, 2 runs (70 to 77 atoms): 316 to 337 s each on 16 vCPUs (AMD EPYC, Intel Xeon).", "optB88-vdW single point on a slab in our DFT code, with a search for lower electronic states, 2 runs (70 to 77 atoms): 124 to 159 s each on 16 vCPUs (Intel Xeon).", "RPBE single point on a slab in our DFT code, with a search for lower electronic states, 2 runs (70 to 77 atoms): 58 to 248 s each on 16 vCPUs (AMD EPYC, Intel Xeon).", "rev-vdW-DF2 force constants of an adsorbate by finite differences in our DFT code, 2 runs (77 atoms): 325 to 368 s each on 16 vCPUs (AMD EPYC)."]}